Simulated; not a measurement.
{"formula": "Mg2SiS4", "space_group": "Pnma", "property": "doping limits", "method": {"name": "r²SCAN supercells of the charged native defects, at one k-point, corrected for their size, and set against HSE06's band edges", "program": "VASP 6.6.1, with our DFT code for the band edges and the permittivity, and pydefect 0.10.1 for the correction", "known_error": "Where two crystals' limits differed by 0.75 eV or more, the one with the lower value had reached the higher measured carrier density in 26 of 26 p-type pairs, mostly against three oxides, and 36 of 47 n-type ones, and in wide gaps the limits can be too hopeful by 0.7 eV or more."}, "notes": ["The limits are from vacancies of Mg, Si and S; the vacancy of a whole SiS₄ ion; interstitial Mg, Si and S; the antisites S on Mg, S on Si, Mg on S, Si on Mg, Mg on Si and Si on S. Net charges are in brackets, with any spin. With its electrons paired, each is taken at its usual charges, or, if it has none, at growing charges of both signs, up to one that is too great for it, and beyond 4 only as far as its ions' full charges lead. Unpaired electrons are tried where one of those states has a level for them. A listed state needn't be the defect's stable one anywhere in the gap, and at a high charge may include carriers that the host traps beside it. No molecular ion was calculated as an interstitial. The supercell has 56 atoms, and its images lie 9.5 Å apart. There, at one mean-value k-point, away from Γ, VASP relaxed 91 defect structures with PBEsol, and then, with r²SCAN, each defect's best at each charge that it held. A relaxation stops, often at its first step in the second functional, once it is predicted to gain under 4 meV more in the first or 8 meV in the second, and that gain is counted. One that runs out of steps may have up to 50 meV left. The size correction (after Kumagai and Oba) uses a static permittivity of 8.5 to 9.5 by axis.", "A limit is the Fermi level at which the first of these native defects costs nothing, and says nothing of whether a dopant dissolves or is shallow.", "The remaining notes are on the crystal's structure and ground state.", "The gap in r²SCAN is typically 20 to 30% too narrow, by our tests."], "values": {"host_band_gap_eV": 4.03, "p_type_limit_above_valence_band_eV": 0.18, "n_type_limit_below_conduction_band_eV": 0.96, "growth_for_these_limits": "the best for each doping"}, "structure": {"cell": {"a": 12.722, "b": 7.434, "c": 5.926}, "sites": [["Mg", "4a", 0, 0, 0], ["Mg", "4c", 0.2312, 0.25, 0.4927], ["Si", "4c", 0.4105, 0.25, 0.9059], ["S", "4c", 0.065, 0.25, 0.739], ["S", "4c", 0.4078, 0.25, 0.2611], ["S", "8d", 0.1661, 0.5242, 0.2533]], "relaxed_in": "r²SCAN", "starting_structure": "a calculated one from the Materials Project"}, "ground_state": {"method": "r²SCAN", "program": "our DFT code", "energy_above_hull_meV_per_atom": 0, "magnetic_order": "none"}, "notes_on_the_results": {"notes": ["Aligned by the mean electrostatic potential, HSE06's valence-band top lies 0.46 eV below r²SCAN's, and its conduction-band bottom 0.11 eV above r²SCAN's, whose gap is 3.46 eV with the supercell's settings. The chemical potentials are bounded by the crystal's competing phases, calculated in our DFT code with r²SCAN at 0 K. Any lower form of its own formula is ignored.", "p-type limit: 0.18 eV, counted from the valence-band top into the gap. With the Fermi level there, interstitial Mg (2+) and Si on Mg (2+) cost nothing. This is in the growth that favours p-type doping most, with chemical potentials, counted from the elements at 0 K, of −3.42 eV for Mg, −2.45 eV for Si and 0.00 eV for S, in equilibrium with elemental S.", "In that growth, with the Fermi level at the valence-band top, the formation energies, in the order in which the donors would pin it, are −0.35 eV for interstitial Mg (2+), −0.35 eV for Si on Mg (2+), −0.11 eV for interstitial Si (4+), 0.25 eV for the S vacancy (2+), 0.43 eV for S on Si (2+), 1.03 eV for the SiS₄ vacancy (4+), 0.54 eV for S on Mg (2+), 1.44 eV for Mg on S (4+), 1.38 eV for interstitial Si (3+, spin 1/2), 2.17 eV for Mg on S (3+, spin 1/2), 3.02 eV for the SiS₄ vacancy (3+, spin 1/2), 1.28 eV for Si on Mg (+, spin 1/2), 2.70 eV for Mg on S (2+), 1.38 eV for S on Mg (+, spin 1/2), 1.45 eV for S on Si (+, spin 1/2), 1.95 eV for the S vacancy (+, spin 1/2), 2.85 eV for interstitial Mg (+, spin 1/2) and 5.38 eV for Mg on S (+, spin 1/2). Interstitial Mg (2+) has 6 S at 2.49 to 2.81 Å and 1 Si at 2.76 Å.", "n-type limit: 0.96 eV, counted from the conduction-band bottom into the gap. With the Fermi level there, the Mg vacancy (2−) costs nothing. This is in the growth that favours n-type doping most, with chemical potentials, counted from the elements at 0 K, of −2.06 eV for Mg, 0.00 eV for Si and −1.29 eV for S, in equilibrium with elemental Si and solid MgS from the Materials Project.", "In that growth, with the Fermi level at the conduction-band bottom, the formation energies, in the order in which the acceptors would pin it, are −1.91 eV for the Mg vacancy (2−), −1.54 eV for Mg on Si (2−), −0.45 eV for the Si vacancy (4−), 0.64 eV for S on Mg (4−), 0.70 eV for the Si vacancy (3−, spin 1/2), 1.37 eV for S on Mg (3−, spin 1/2), 1.02 eV for S on Mg (2−), 1.70 eV for interstitial S (3−, spin 1/2), 1.14 eV for interstitial S (2−), 1.52 eV for Si on S (2−), 4.41 eV for Mg on S (5−, spin 1/2), 0.97 eV for the Mg vacancy (−, spin 1/2), 3.31 eV for the S vacancy (3−, spin 1/2), 2.26 eV for the S vacancy (2−), 5.26 eV for Mg on S (4−), 5.37 eV for Mg on S (3−, spin 1/2), 1.83 eV for Mg on Si (−, spin 1/2), 2.08 eV for the S vacancy (−, spin 1/2), 2.09 eV for Si on S (−, spin 1/2), 4.95 eV for Mg on S (2−), 2.78 eV for interstitial S (−, spin 1/2), 2.92 eV for S on Mg (−, spin 1/2) and 4.67 eV for Mg on S (−, spin 1/2). Where a defect costs more at a greater charge, by these energies it never takes that charge with the Fermi level in the gap. Around the Mg vacancy (2−), its 6 nearest S (at first 2.57 to 2.63 Å away) move about 0.05 Å outwards.", "HSE06 often falls short in a gap this wide. DD-RSH-CAM, a hybrid whose exact exchange follows the crystal's screening in r²SCAN, puts the band edges 4.8 eV apart, by our DFT code and without spin–orbit coupling. With its edges in place of HSE06's, the same defects would give a p-type limit of 0.60 eV and an n-type limit of 1.29 eV. In our tests on four oxides and nitrides, published n-type limits lay within about 0.2 eV of DD-RSH-CAM's, and three p-type ones between the two hybrids'.", "S on Mg (4+) and S on Mg (3+) are left out, since each doesn't hold that charge here, and takes electrons from the valence band or from distant atoms. Whether a defect holds a charge was tested only in PBEsol or r²SCAN, so a state that is left out might be held with the Fermi level between r²SCAN's band edge and HSE06's. The p-type limit lies beyond r²SCAN's own band edge, so such a state could pin the Fermi level sooner. A hole or an electron in a wide orbital that is made of a band's own states is taken to move with that band's edge from r²SCAN to HSE06. The formation energies above include that change, which is 0.46 eV for Mg on Si (−, spin 1/2)."]}, "run_times": {"this_property": ["Our DFT code, r²SCAN single point (28 atoms, 16 k-points): 14 s on 4 vCPUs (AMD EPYC).", "Our DFT code, HSE06 single point (28 atoms, 18 k-points): 57 s on 32 vCPUs (AMD EPYC).", "Our DFT code, r²SCAN single point with band energies (28 atoms, 40 k-points, bands at 4 k-points): 11 s on 16 vCPUs (AMD EPYC).", "Our DFT code, r²SCAN DFPT Γ-point phonons, permittivity and Born charges with their ground state (28 atoms, 16 k-points, further k-points of its own for the field's response): 87 s on 16 vCPUs (AMD EPYC).", "pydefect, finite-size charge corrections, 133 runs: 2 to 4 s each on 4 vCPUs, summing to 5.0 min.", "Our DFT code, r²SCAN DFPT permittivity and Born charges with their ground state (28 atoms, 16 k-points, further k-points of its own for the field's response): 49 s on 16 vCPUs (AMD EPYC).", "Our DFT code, RPA@r²SCAN dielectric matrix at one q-point with its ground state (28 atoms, 2 k-points, 2,338 empty bands, 100 eV screening cutoff): 3.3 min on 16 vCPUs (AMD EPYC).", "Our DFT code, DD-RSH-CAM single point (28 atoms, 18 k-points): 2.2 min on 32 vCPUs (Intel Xeon).", "Its runs, timed or not, include those on the perfect crystal, and any on an element, but not those behind its hull of competing phases."]}}